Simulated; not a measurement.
{"formula": "C14H38N8NiO12", "space_group": "P-1", "property": "electric field gradients and quadrupole couplings", "method": {"name": "r²SCAN+rVV10", "program": "our DFT code", "known_error": "In our tests on 74 crystals, none a known magnet or with a U, 83 quadrupole couplings lay typically 10% from the measured ones, but small ones can be far off, and in four salts with nearly degenerate d orbitals Fe's Mössbauer splittings were mostly 1.6 to 3 times too large."}, "notes": ["The gradients are for atoms at rest. Vzz is the tensor's principal value of largest size. A coupling is the size of eQVzz/h, for the isotope's tabulated quadrupole moment Q (Stone, IAEA, INDC(NDS)-0833, 2021). A site's number counts its element's sites in the structure's order.", "The gradient at Ni is less sure than the known error says. In our repeats of gradients over 0.3 × 10²¹ V/m² that passed our other checks, our DFT code's and VASP's sizes differed by over a quarter at 17 of 48 sites of Ni and 12 of 44 of Ir, against 4% of all others.", "The gradients are those of the magnetic state, whose order, uneven filling of the orbitals or slight distortion can give a site a gradient or an asymmetry that the structure's symmetry forbids. Where it makes a site's atoms differ, the largest is given. An NQR line leaves out the hyperfine field of that order, which would split it.", "Our tests had no ²H, and no ¹⁴N in a molecule. Where water or a CH₃, NH₃ or NH₄ group turns, a measured coupling is an average, and can be far smaller.", "The remaining notes are on the crystal's structure and ground state.", "Without a U, the gap in r²SCAN+rVV10 of a compound with moments on an open d shell can be several times too narrow.", "r²SCAN+rVV10 can choose the wrong magnetic order, or give one to a crystal that really has none."], "caution": "Some of these results are doubtful; see the notes after them.", "values": {"sites": {"N1": {"Vzz_1e21_V_per_m2": -5.88, "asymmetry": 0.37, "Vzz_axis": "towards a neighbouring C", "isotope": "14N", "quadrupole_coupling_size_MHz": 2.91, "highest_NQR_line_MHz": 2.45}, "N2": {"Vzz_1e21_V_per_m2": -6.66, "asymmetry": 0.31, "Vzz_axis": "at 67° to the line to its nearest atom, an H", "isotope": "14N", "quadrupole_coupling_size_MHz": 3.29, "highest_NQR_line_MHz": 2.72}, "N3": {"Vzz_1e21_V_per_m2": -6.41, "asymmetry": 0.39, "Vzz_axis": "at 67° to the line to its nearest atom, an H", "isotope": "14N", "quadrupole_coupling_size_MHz": 3.17, "highest_NQR_line_MHz": 2.69}, "N4": {"Vzz_1e21_V_per_m2": -12.6, "asymmetry": 0.25, "Vzz_axis": "at 69° to its shortest bond (to O)", "isotope": "14N", "quadrupole_coupling_size_MHz": 6.2, "highest_NQR_line_MHz": 5.04}, "H1": {"Vzz_1e21_V_per_m2": 2.68, "asymmetry": 0.05, "isotope": "2H", "quadrupole_coupling_size_MHz": 0.185, "highest_NQR_line_MHz": 0.141}, "H2": {"Vzz_1e21_V_per_m2": 2.7, "asymmetry": 0.06, "isotope": "2H", "quadrupole_coupling_size_MHz": 0.186, "highest_NQR_line_MHz": 0.142}, "H3": {"Vzz_1e21_V_per_m2": 3.74, "asymmetry": 0.12, "isotope": "2H", "quadrupole_coupling_size_MHz": 0.258, "highest_NQR_line_MHz": 0.201}, "H4": {"Vzz_1e21_V_per_m2": 2.8, "asymmetry": 0.02, "isotope": "2H", "quadrupole_coupling_size_MHz": 0.193, "highest_NQR_line_MHz": 0.146}, "H5": {"Vzz_1e21_V_per_m2": 3.02, "asymmetry": 0.12, "isotope": "2H", "quadrupole_coupling_size_MHz": 0.209, "highest_NQR_line_MHz": 0.163}, "H6": {"Vzz_1e21_V_per_m2": 3.12, "asymmetry": 0.14, "isotope": "2H", "quadrupole_coupling_size_MHz": 0.215, "highest_NQR_line_MHz": 0.169}, "H7": {"Vzz_1e21_V_per_m2": 3.47, "asymmetry": 0.09, "isotope": "2H", "quadrupole_coupling_size_MHz": 0.24, "highest_NQR_line_MHz": 0.185}, "H8": {"Vzz_1e21_V_per_m2": 2.73, "asymmetry": 0.08, "isotope": "2H", "quadrupole_coupling_size_MHz": 0.189, "highest_NQR_line_MHz": 0.145}, "H9": {"Vzz_1e21_V_per_m2": 3.46, "asymmetry": 0.11, "isotope": "2H", "quadrupole_coupling_size_MHz": 0.239, "highest_NQR_line_MHz": 0.186}, "H10": {"Vzz_1e21_V_per_m2": 2.68, "asymmetry": 0.08, "isotope": "2H", "quadrupole_coupling_size_MHz": 0.185, "highest_NQR_line_MHz": 0.143}, "H11": {"Vzz_1e21_V_per_m2": 3.08, "asymmetry": 0.12, "isotope": "2H", "quadrupole_coupling_size_MHz": 0.213, "highest_NQR_line_MHz": 0.166}, "H12": {"Vzz_1e21_V_per_m2": 2.83, "asymmetry": 0.02, "isotope": "2H", "quadrupole_coupling_size_MHz": 0.195, "highest_NQR_line_MHz": 0.148}, "H13": {"Vzz_1e21_V_per_m2": 3.38, "asymmetry": 0.14, "isotope": "2H", "quadrupole_coupling_size_MHz": 0.234, "highest_NQR_line_MHz": 0.183}, "H14": {"Vzz_1e21_V_per_m2": 3.38, "asymmetry": 0.12, "isotope": "2H", "quadrupole_coupling_size_MHz": 0.234, "highest_NQR_line_MHz": 0.182}, "H15": {"Vzz_1e21_V_per_m2": 2.73, "asymmetry": 0.05, "isotope": "2H", "quadrupole_coupling_size_MHz": 0.189, "highest_NQR_line_MHz": 0.144}, "H16": {"Vzz_1e21_V_per_m2": 3.36, "asymmetry": 0.1, "isotope": "2H", "quadrupole_coupling_size_MHz": 0.232, "highest_NQR_line_MHz": 0.18}, "H17": {"Vzz_1e21_V_per_m2": 2.81, "asymmetry": 0.01, "isotope": "2H", "quadrupole_coupling_size_MHz": 0.194, "highest_NQR_line_MHz": 0.146}, "H18": {"Vzz_1e21_V_per_m2": 3.44, "asymmetry": 0.13, "isotope": "2H", "quadrupole_coupling_size_MHz": 0.238, "highest_NQR_line_MHz": 0.186}, "H19": {"Vzz_1e21_V_per_m2": 2.75, "asymmetry": 0.09, "isotope": "2H", "quadrupole_coupling_size_MHz": 0.19, "highest_NQR_line_MHz": 0.147}, "Ni": {"Vzz_1e21_V_per_m2": 8.82, "asymmetry": 0.08, "isotope": "61Ni", "quadrupole_coupling_size_MHz": 34.6, "highest_NQR_line_MHz": 17.3}, "C1": {"Vzz_1e21_V_per_m2": 2.75, "asymmetry": 0.2}, "C2": {"Vzz_1e21_V_per_m2": -3.52, "asymmetry": 0.04}, "C3": {"Vzz_1e21_V_per_m2": 2.74, "asymmetry": 0.33}, "C4": {"Vzz_1e21_V_per_m2": 1.97, "asymmetry": 0.48}, "C5": {"Vzz_1e21_V_per_m2": 0.8, "asymmetry": 0.21}, "C6": {"Vzz_1e21_V_per_m2": 2.97, "asymmetry": 0.96}, "C7": {"Vzz_1e21_V_per_m2": 5.3, "asymmetry": 0.07}, "O1": {"Vzz_1e21_V_per_m2": -13.3, "asymmetry": 0.84, "isotope": "17O", "quadrupole_coupling_size_MHz": 8.24, "highest_NQR_line_MHz": 2.24}, "O2": {"Vzz_1e21_V_per_m2": -19.9, "asymmetry": 0.85, "isotope": "17O", "quadrupole_coupling_size_MHz": 12.3, "highest_NQR_line_MHz": 3.35}, "O3": {"Vzz_1e21_V_per_m2": -11.8, "asymmetry": 0.84, "isotope": "17O", "quadrupole_coupling_size_MHz": 7.33, "highest_NQR_line_MHz": 1.99}, "O4": {"Vzz_1e21_V_per_m2": 14.8, "asymmetry": 0.4, "isotope": "17O", "quadrupole_coupling_size_MHz": 9.14, "highest_NQR_line_MHz": 2.66}, "O5": {"Vzz_1e21_V_per_m2": -13.5, "asymmetry": 0.78, "isotope": "17O", "quadrupole_coupling_size_MHz": 8.35, "highest_NQR_line_MHz": 2.29}, "O6": {"Vzz_1e21_V_per_m2": -13.6, "asymmetry": 0.27, "isotope": "17O", "quadrupole_coupling_size_MHz": 8.39, "highest_NQR_line_MHz": 2.48}}}, "structure": {"cell": {"a": 6.573, "b": 8.609, "c": 10.745, "alpha": 82.31, "beta": 80.18, "gamma": 76.98}, "sites": [["N", "2i", 0.0647, 0.7548, 0.0551], ["N", "2i", 0.1312, 0.0397, 0.1537], ["N", "2i", 0.2819, 0.9602, 0.8744], ["N", "2i", 0.311, 0.3749, 0.1722], ["H", "2i", -0.0013, 0.8721, 0.666], ["H", "2i", 0.0759, 0.7475, 0.8015], ["H", "2i", 0.142, 0.6433, 0.3311], ["H", "2i", 0.102, 0.5752, 0.6341], ["H", "2i", 0.1429, 0.2346, 0.5225], ["H", "2i", 0.1917, 0.7848, 0.3941], ["H", "2i", 0.1942, 0.9329, 0.1996], ["H", "2i", 0.2022, 0.0641, 0.6979], ["H", "2i", 0.2482, 0.1027, 0.1283], ["H", "2i", 0.246, 0.3037, 0.7353], ["H", "2i", 0.2752, 0.292, 0.3943], ["H", "2i", 0.3168, 0.4755, 0.5322], ["H", "2i", 0.3265, 1.0047, 0.4288], ["H", "2i", 0.3562, 0.0528, 0.8705], ["H", "2i", 0.3697, 0.873, 0.6918], ["H", "2i", 0.3817, 0.8601, 0.9069], ["H", "2i", 0.3532, 0.6263, 0.618], ["H", "2i", 0.4933, 0.8491, 0.4562], ["H", "2i", 0.4997, 0.3489, 0.7167], ["Ni", "1a", 0, 0, 0], ["C", "2i", 0.0421, 0.8716, 0.7601], ["C", "2i", 0.1561, 0.6227, 0.0591], ["C", "2i", 0.2353, 0.9446, 0.7477], ["C", "2i", 0.2648, 0.4612, 0.0645], ["C", "2i", 0.2717, 0.5279, 0.6223], ["C", "2i", 0.3319, 0.3791, 0.9485], ["C", "2i", 0.3313, 0.4006, 0.7274], ["O", "2i", 0.0783, 0.742, 0.37], ["O", "2i", 0.257, 0.4429, 0.2746], ["O", "2i", 0.2773, 0.2057, 0.4651], ["O", "2i", 0.2741, 0.474, 0.8465], ["O", "2i", 0.3694, 0.8915, 0.4132], ["O", "2i", 0.4299, 0.2409, 0.9457]], "relaxed_in": "r²SCAN+rVV10", "starting_structure": "a measured one from the Crystallography Open Database"}, "ground_state": {"method": "r²SCAN+rVV10", "program": "our DFT code", "energy_above_hull_meV_per_atom": 184, "magnetic_order": "ferromagnetic", "kind_of_order_is_decided_in_this_method": false}, "notes_on_the_results": {"notes": ["By Löwdin's projections, N2's p orbital along the axis of Vzz holds 1.67 electrons, and the two across it 1.28 each on average; N3's p orbital along the axis of Vzz holds 1.67 electrons, and the two across it 1.28 each on average; N4's p orbital along the axis of Vzz holds 1.54 electrons, and the two across it 0.99 each on average. These counts move charge from anions to cations, so they compare only between sites with like neighbours, and to about 0.03 electron. In our tests such counts followed large changes of a gradient, but not always those of about 10%.", "Where the asymmetry is near 1, Vzz's sign and axis say little.", "The remaining notes are on the crystal's structure and ground state.", "Its volume ends 7% smaller than in the measured structure from which it began. The calculation leaves out thermal and zero-point expansion.", "The magnetic order is undecided, since the lowest states are too close to rank with confidence."]}, "run_times": {"this_property": ["Our DFT code, r²SCAN+rVV10 single point with electric field gradients (73 atoms, 72 k-points, spin-polarised): 3.4 min on 16 vCPUs (Intel Xeon).", "Our DFT code, r²SCAN+rVV10 single point (73 atoms, 72 k-points, spin-polarised): 3.2 min on 16 vCPUs (Intel Xeon).", "Together these used 1.8 vCPU-hours."]}}